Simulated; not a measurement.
{"formula": "BaSr3F8", "space_group": "Pm-3m", "property": "point defect", "of": {"defect": "V on Sr's site"}, "method": {"name": "r²SCAN supercell at one k-point, searched from several starting structures in PBEsol, relaxed in VASP, given its energies by single points in our DFT code, corrected for its size, and set against HSE06's band edges", "program": "VASP 6.6.1 for the supercells' structures, with our DFT code for their energies, our DFT code for the band edges and the permittivity, and pydefect 0.10.1 for the correction", "known_error": "Twenty-nine levels of Ti to Cu, nearly all in tetrahedral semiconductors, were 0.2 eV from measured ones on average, but both in gaps of over 3.5 eV were 0.8 too high; formation energies were 0.5 eV off for Schottky and Frenkel pairs, nearly all in halides, and a like calculation of neutral oxygen vacancies was 0.8 eV off. All those tests but the oxygen vacancies' had VASP's energies for the supercells, and not our DFT code's. The cells weren't relaxed again in our DFT code, which would usually change the energies only slightly. A capture's relaxation and emission peak are more sensitive to that."}, "notes": ["Where V has a partly filled d or f shell, its levels are less sure, since r²SCAN misplaces such a shell.", "The remaining notes are on the crystal's structure and ground state.", "The gap of a halide in r²SCAN is typically 25 to 35% too narrow, by our tests."], "caution": "Some of these results are doubtful; see the notes after them.", "structure": {"cell": {"a": 5.894}, "sites": [["Ba", "1a", 0, 0, 0], ["Sr", "3c", 0, 0.5, 0.5], ["F", "8g", 0.2574, 0.2574, 0.2574]], "relaxed_in": "r²SCAN", "starting_structure": "a calculated one from the Alexandria database"}, "values": {"host_band_gap_eV": 8.62, "stable_charges": [3, 2, 1, 0, -1], "transition_levels": [{"charges": "+3/+2", "above_valence_band_eV": 1.51, "below_conduction_band_eV": 7.12}, {"charges": "+2/+1", "above_valence_band_eV": 2.91, "below_conduction_band_eV": 5.72}, {"charges": "+1/0", "above_valence_band_eV": 5.51, "below_conduction_band_eV": 3.11}, {"charges": "0/-1", "above_valence_band_eV": 7.4, "below_conduction_band_eV": 1.22}], "formation_energy_with_fermi_level_at_valence_band_top_eV": {"+3": -8.56, "+2": -7.06, "+1": -4.15, "0": 1.36, "-1": 8.76, "-2": 17.65, "-3": 26.12}, "formation_energy_with_fermi_level_in_mid_gap_eV": 0.16, "growth_for_these_energies": {"favours_the_defect": "most", "chemical_potentials_from_elements_at_0_K_eV": {"V": -0.12, "Sr": -3.65}, "in_equilibrium_with": ["the phases into which the crystal would decompose, in its place", "solid BaF₂ from the Materials Project", "solid SrF₂ from the Materials Project", "solid Ba₂V₃F₁₀ from Alexandria"]}, "unpaired_electrons": {"+3": 0, "+2": 1, "+1": 2, "0": 3, "-1": 4}, "capture_of_a_carrier": {"charge_before": 0, "captures": "hole", "zero_phonon_line_eV": 5.51, "relaxation_energy_eV": 2.24, "mean_phonon_energy_meV": 37, "huang_rhys_factor": 61.2, "classical_barrier_to_nonradiative_capture_eV": 1.19, "emission_peak_if_radiative_eV": 3.27, "emission_width_at_300_K_eV": 0.86}}, "ground_state": {"method": "r²SCAN", "program": "our DFT code", "energy_above_hull_meV_per_atom": 14, "magnetic_order": "none"}, "notes_on_the_results": {"notes": ["Charges from +3 to −3 were calculated, in a supercell of 48 atoms whose images lie 10.2 Å apart. There, at one mean-value k-point, away from Γ, VASP relaxed 42 defect structures with PBEsol, and then, with r²SCAN, the best at each charge that the defect held. A relaxation stops, often at its first step in the second functional, once it is predicted to gain under 4 meV more in the first or 8 meV in the second, and that gain is counted. One that runs out of steps may have up to 50 meV left. The size correction (after Kumagai and Oba) uses a static permittivity of 7.0.", "Aligned by the mean electrostatic potential, HSE06's valence-band top lies 1.02 eV below r²SCAN's, and its conduction-band bottom 0.39 eV above r²SCAN's, whose gap is 7.22 eV with the supercell's settings. Unless it is said below, a deep level stays put while those edges move, so its depth changes by that edge's shift.", "The formation energies and levels are from single points in our DFT code with r²SCAN, at the same k-point, on the structures that VASP relaxed: the perfect cell's and the defect's at charges of +3, +2, +1, 0, −1, −2 and −3. The elements' energies are our DFT code's too, as the chemical potentials are. The structures, the spins, the orbitals that decide which states count and the relaxation that follows a capture are VASP's. So are r²SCAN's own gap and band edges above, and the energy by which the perfect crystal traps a carrier, which therefore compares only roughly with the energies here.", "At a charge of +3, it has 8 F at 1.92 to 1.96 Å, where Sr had 8 F at 2.53 Å, and 8 F atoms have moved 0.8 to 1.0 Å towards the defect's site. At a charge of +2, with one unpaired electron and 93% of the atoms' spin on one V, it has 8 F at 2.01 Å, where Sr had 8 F at 2.53 Å, and 4 F atoms have moved 1.0 Å off their sites. At a charge of +1, with two unpaired electrons and 99% of the atoms' spin on one V, it has 7 F at 1.96 to 2.32 Å, where Sr had 8 F at 2.53 Å (of which 1 F is now 3.45 Å away), and 4 F atoms have moved 0.7 Å off their sites. At a charge of 0, with three unpaired electrons and 99% of the atoms' spin on one V, it has 6 F at 2.20 Å, where Sr had 8 F at 2.53 Å (of which 2 F are now 3.04 Å away). At a charge of −1, with four unpaired electrons and 96% of the atoms' spin on one V, it has 4 F at 2.10 Å, where Sr had 8 F at 2.53 Å (of which 4 F are now 3.66 Å away), and lies 1.2 Å off the site.", "These energies put the crystal 14 meV per atom above its competing phases of other formulas, which is within the functional's error, so it is taken as level with them, which narrows the chemical potentials' range or fixes them.", "At a charge of 0 the defect can capture a hole from the valence-band top, which frees 5.51 eV. The atoms then move, by 6.0 amu^½ Å in mass-weighted distance, and give 2.24 eV to phonons, so the emission peaks at 3.27 eV. Of that relaxation, 0.72 eV is the correction for the cell's size, mostly for the ions' polarisation beyond it. The motion and its forces are only those within the cell. By the forces that set off that motion, the phonons' mean energy is 37 meV, and so the Huang–Rhys factor is 61. That makes the band 0.67 eV wide at half its height in the cold, and 0.86 eV at 300 K. The two states' parabolas cross 1.2 eV up, which is the classical barrier to capture without light. Any error in HSE06's gap passes into these energies. Stiff modes rule the phonons' mean energy, so the Huang–Rhys factor is a lower bound. This isn't the light of a transition within V's own d or f shells, which wasn't calculated. The hole is taken from its band's edge, though by this method it first traps itself in this crystal, by 1.59 eV, which would lower the zero-phonon line by as much. In our tests in GaN, this method's emission peaks were 0.15 to 0.9 eV too low.", "F₂ is taken as no richer than at 1000 K and 1 bar, and all else is at 0 K. With the Fermi level less than 4.15 eV above the valence-band top its energy is below zero, so it would form until it had pushed the Fermi level back.", "The size correction reaches 2.3 eV, so the energy at a charge of +3 and −3 is less sure. By this method, the last hole at a charge of +3 is bound hardly more deeply, if at all, than one that traps itself in the perfect crystal, which gains 1.59 eV with its self-interaction avoided. So it may belong or pass to the host, and that charge may not be stable. Only the nearest neighbours are listed, so longer bonds may be left out. HSE06 often makes so wide a gap too narrow, by a few tenths of an eV or, in the widest, by over 2 eV, so levels may lie further from one edge or both than is given, and one just inside the true gap may be missed. The edges' error also passes into the formation energies of charged states, and of those with a shallow or localised carrier."]}, "run_times": {"this_property": ["Our DFT code, r²SCAN single point (12 atoms, 54 k-points): 6 s on 4 vCPUs (AMD EPYC).", "Our DFT code, HSE06 single point (12 atoms, 32 k-points): 12 s on 16 vCPUs (AMD EPYC).", "Our DFT code, r²SCAN single point with band energies (12 atoms, 5×5×5 k-mesh, bands at 4 k-points): 7 s on 4 vCPUs (AMD EPYC).", "Our DFT code, r²SCAN DFPT Γ-point phonons, permittivity and Born charges with their ground state (12 atoms, 54 k-points, further k-points of its own for the field's response): 15 s on 16 vCPUs (AMD EPYC).", "pydefect, finite-size charge corrections, 45 runs: 1 to 3 s each on 4 vCPUs (AMD EPYC), summing to 1.7 min.", "Our DFT code, r²SCAN single point, 8 runs (48 atoms, 1 k-point): from 17 s (charged cell) to 75 s (spin-polarised, charged cell) on 4 vCPUs (Intel Xeon), summing to 6.4 min.", "Its runs, timed or not, include those on the perfect crystal, and any on an element, but not those behind its hull of competing phases."]}}